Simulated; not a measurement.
{"formula": "CaMn7O12", "space_group": "Im-3", "property": "magnetic ground state among collinear orders", "method": {"name": "r²SCAN+U (U = 1.7 eV on Mn)", "program": "dft", "known_error": "On oxides and halides with a U in our tests, it told rightly whether a magnet has a net moment or is an antiferromagnet in 158 of 184, missed measured ordered moments by 0.3 μB on average, and gave an order to 10 of 11 that really have none. Its competing phases and elements may have used one too. Put on one zero, their energies agreed within 0.13 meV per atom in nine of ten, but about one magnetic run in fifty ended in another state."}, "notes": ["The moments are spins alone, and a site's is that within a sphere whose radius is about 0.4 of its atom's shortest bond.", "A label such as Mn1 counts that element's sites, in the structure's order.", "The polarisation is averaged over about 0.1 eV."], "caution": "Some of these results are doubtful; see the notes after them.", "structure": {"cell": {"a": 7.388}, "sites": [["Ca", "2a", 0, 0, 0], ["Mn", "6b", 0, 0.5, 0.5], ["Mn", "8c", 0.25, 0.25, 0.25], ["O", "24g", 0, 0.1783, 0.309]], "relaxed_in": "r²SCAN+U (U = 1.7 eV on Mn)", "starting_structure": "a calculated one from the Materials Project"}, "values": {"magnetic_order": "ferromagnetic", "kind_of_order_is_decided_in_this_method": false, "net_moment_μB_per_formula_unit": 27.0, "magnetisation_T": 1.56, "site_moments_μB": {"Mn1": 3.46, "Mn2": 3.33, "O": -0.04}, "spin_polarisation_at_fermi_level_percent": 100, "whole_band_gap_of_the_insulating_spin_eV": 3.78, "list_of_orders": [{"order": "parallel spins", "energy_meV_per_magnetic_atom": 0}, {"order": "spins opposed in 1/3 of the Mn1–Mn2 pairs at 3.20 Å and none of the Mn2–Mn2 pairs at 3.69 Å", "energy_meV_per_magnetic_atom": 23}, {"order": "spins opposed in 1/4 of the Mn1–Mn2 pairs at 3.20 Å and 1/3 of the Mn2–Mn2 pairs at 3.69 Å", "energy_meV_per_magnetic_atom": 65}, {"order": "spins opposed in all of the Mn1–Mn2 pairs at 3.20 Å and none of the Mn2–Mn2 pairs at 3.69 Å", "energy_meV_per_magnetic_atom": 83}]}, "measured": ["The measured magnetic order is antiferromagnetic, with two coexisting incommensurate modulations, at 5 K, by neutron diffraction, on a powder, for the crystal whose published structure has space group R-3 (Johnson et al., arXiv:1110.4585, 2011).", "A real order can be non-collinear, or repeat over a longer distance than any of the few arrangements that are calculated."], "ground_state": {"method": "r²SCAN+U", "program": "dft", "energy_above_hull_meV_per_atom": 0}, "notes_on_the_results": {"notes": ["By their coarse meshes of k-points, the list's energies can be several meV off.", "This is the lowest state found from nine collinear starts. The list's distances and energies, per Mn, are from rougher runs with fewer k-points, on the structure relaxed from parallel spins. With the two compared states relaxed and with the full k-points, the best other state lies 22 meV per Mn higher. The list leaves out further states, from +79 up.", "The Mn ions lie on a symmetry axis and, by a rough count from the net moment, may have their d level partly filled, and no run started from a Jahn–Teller distortion that alternates from ion to ion. So r²SCAN+U could have missed a gap that needs such a distortion, or an order of the orbitals or charges.", "The electrons with a U may settle in several states, and this is the lowest that a search found in this cell.", "The ground state's Fermi level lies about 1.0 eV above a gap of about 0.5 eV, with 3 electrons between them for every 20 atoms. It is a half-metal, with its gap in the minority spin.", "The crystal comes out as a metal with its U, which suits insulators: a U favours moments, and an order of charges or orbitals that would open a gap can be missed."]}}